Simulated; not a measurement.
{"material": "amorphous SiO₂/largely crystalline HfO₂ with an oxide layer of 75% Dy and 25% Gd", "family": "dipole layers between amorphous silica and largely crystalline hafnia", "design": {"dopant": "Gd", "codopant": "Dy", "share": 75}, "added_cations_1e14_per_cm2": {"Dy": 5.44, "Gd": 1.81}, "method": "Learned potentials made this structure. NEP89 quenched the two films, and PET-MAD relaxed them, and then, with every mass set to 25 u, melted the middle of the stack at 5000 K, held it at 3200 K for 4.5 ps, cooled it to 1400 K in 9 ps and then to 100 K, and relaxed it. r²SCAN in VASP at 420 eV (PAW, Γ point, dipole correction) then relaxed it for up to 12 steps, towards 0.12 eV/Å. Atoms tagged 0 stayed where the potentials put them, and those tagged 2 moved as one body. A threshold shift is the vacuum step of a blank, which is the same stack with a layer of HfO₂, less this stack's. The learned potential is poor for open 4f shells, so it melted Y in place of Dy, and only the DFT relaxation tells the two apart. There Dy is trivalent, with its 4f electrons held in the core, so their levels are left out of the gap. The learned potential is poor for open 4f shells, so it melted Y in place of Gd, and only the DFT relaxation tells the two apart. There Gd is trivalent, with its 4f electrons held in the core, so their levels are left out of the gap. Our DFT code has no PAW file of Eu, Gd or Yb with 4f in the core, so VASP calculated these cells. The undoped ones are our DFT code's.", "check_against_measurements": "This method missed its check: for six elements, differences between mean shifts were 0.32 V off, where 0.25 was allowed and predicting no change gives 0.44. That supports a large change's direction, and not its size. The other quantities are unchecked. Measured with Dy alone, in other stacks: about −0.25 V from a 1 nm cap, of which an unknown share reached the interface (Van Elshocht et al., Journal of Vacuum Science and Technology B 27, 209, 2009). Measured with Gd alone, in other stacks: about −0.35 V from a cap of unknown dose, though +0.11 V without the gate's silicon overlayer (Caraveo-Frescas et al., Applied Physics Letters, 2012).", "limits": "There is no silicon channel, gate metal or fixed charge, and the layer was put at the interface by hand. The potentials have no explicit long-range electrostatics. PET-MAD's energies favour large dipoles more than r²SCAN's do, so it probably exaggerates differences between layers. The slab's free faces can set its gap. The melt's height is fixed by an assumed volume for each oxide, which the added thickness mostly repeats.", "note": "This is one small glass. Its step scatters from glass to glass by 0.6 to 1.2 V, depending on the layer, so only the mean of many is a prediction. A state's shares are of its weight inside VASP's PAW spheres, and another division would give other shares.", "caution": "Some of these results are doubtful; see the notes after them.", "zero_of_the_shifts": "The blank only adds HfO₂ to HfO₂, which should shift nothing, yet its vacuum step lies 0.26 ± 0.05 V from that of the stack with no layer, for an unknown cause. So the zero of these shifts is unsure by about that much, and those from the blank were mostly more negative than the measured ones.", "threshold_shift_of_all_cells_V": {"mean": -0.451, "standard_error": 0.075, "cells": 128, "mean_from_the_stack_with_no_layer": -0.186}, "r2SCAN": {"vacuum_step_hafnia_less_silica_eV": -0.435, "slab_gap_eV": 4.305, "highest_filled_state_shares": {"O": 0.95, "Si": 0.0, "Hf": 0.05, "Dy": 0.0, "Gd": 0.0}, "lowest_empty_state_shares": {"O": 0.39, "Si": 0.17, "Hf": 0.09, "Dy": 0.3, "Gd": 0.04}, "threshold_shift_V": -0.592, "largest_force_left_eV_per_angstrom": 0.099, "dopants": {"Dy": {"effective_coordination_number": 4.87, "oxygen_bond_angstrom": 2.251, "share_of_its_oxygens_on_Si": 0.36, "share_of_its_oxygens_on_Hf": 0.68}, "Gd": {"effective_coordination_number": 5.31, "oxygen_bond_angstrom": 2.27, "share_of_its_oxygens_on_Si": 0.45, "share_of_its_oxygens_on_Hf": 0.64}}, "Si_O_Si_bridges": 42, "oxygens_on_one_Si": 12, "O_O_bonds": 0}, "structure_from_the_learned_potentials": {"cell_angstrom": [10.5, 10.5, 29.0], "elements": "O Si O Si O O O O O O Si O Si O O O O Si O Si O O O Si O O Si O O O O Si Si Si O O Si O Si O O O O O O O Si Si Si O Si O Si Si O Si O O O O Si O Si Si O O O O O O Si O O Hf O O O O O O O Hf O O Hf O O Hf Hf Hf Hf O O O O O Hf O O O O O Hf O Hf Hf Hf O Hf O Hf Hf O O O Hf O Hf Hf O O O O Hf O O O O O O Hf O O Hf O O Hf O O Hf Hf O O O Dy O O O O Dy O Dy Gd O O O O Dy Dy Gd O O Dy O", "tags": "10001100010110110101101110011001111100011100111000100111100001000000010011211212221112221112221121211221212112211211211221221222211222112112221111111111111111111111", "positions_angstrom": [[0.89, 2.876, 10.594], [8.499, 0.38, 6.487], [6.005, 5.307, 8.079], [9.253, 5.872, 7.022], [6.202, 0.398, 12.276], [7.181, 3.585, 9.639], [2.183, 1.842, 8.268], [8.112, 10.235, 7.93], [0.698, 2.908, 6.348], [6.0, 9.362, 9.809], [9.8, 2.844, 7.195], [8.585, 5.514, 10.484], [0.99, 1.798, 9.376], [5.594, 0.103, 7.461], [0.056, 1.183, 12.427], [10.169, 9.032, 12.52], [1.512, 9.627, 7.937], [5.616, 0.181, 10.75], [10.091, 1.973, 8.531], [9.051, 6.973, 9.933], [4.685, 4.024, 10.188], [7.318, 10.379, 5.475], [6.469, 1.13, 9.726], [5.016, 3.943, 11.814], [5.902, 2.007, 14.734], [7.854, 5.862, 6.19], [1.434, 7.113, 6.173], [0.887, 10.324, 14.525], [2.775, 8.613, 9.934], [1.994, 0.681, 5.907], [9.397, 4.352, 7.561], [0.078, 7.404, 12.206], [0.667, 10.265, 12.963], [0.052, 2.765, 12.005], [9.24, 6.74, 12.873], [4.351, 0.083, 14.045], [5.011, 2.874, 6.272], [5.503, 6.865, 5.972], [4.252, 7.87, 5.98], [8.139, 8.102, 10.569], [1.482, 6.931, 12.818], [1.321, 0.402, 10.129], [9.069, 6.907, 8.286], [4.816, 9.271, 5.264], [0.065, 7.18, 10.58], [6.599, 4.377, 12.009], [7.874, 4.174, 10.96], [2.5, 8.381, 8.328], [2.096, 2.129, 6.663], [8.59, 2.023, 6.465], [2.56, 10.067, 10.713], [5.71, 4.23, 5.691], [5.738, 3.947, 8.956], [0.181, 6.49, 16.47], [8.991, 3.277, 11.766], [5.297, 1.28, 13.439], [0.676, 3.724, 13.148], [1.685, 7.072, 7.792], [0.053, 6.23, 6.054], [9.991, 10.393, 6.181], [1.025, 9.971, 6.406], [4.709, 2.467, 12.435], [6.66, 10.376, 8.643], [6.28, 5.552, 6.478], [3.852, 8.416, 7.447], [5.303, 1.534, 5.39], [3.381, 3.003, 6.238], [5.571, 2.79, 7.817], [1.128, 8.597, 5.578], [8.66, 7.718, 18.812], [5.718, 0.02, 5.838], [2.946, 6.941, 5.487], [8.286, 0.159, 20.135], [4.772, 2.687, 16.341], [6.423, 9.178, 21.916], [7.28, 9.181, 14.773], [5.992, 5.81, 18.067], [6.42, 3.931, 21.917], [3.164, 2.726, 17.738], [8.173, 3.605, 23.728], [8.172, 8.857, 23.729], [4.67, 5.046, 22.211], [1.203, 5.1, 20.064], [9.291, 6.756, 15.712], [6.554, 0.912, 19.346], [9.921, 9.18, 21.913], [1.179, 1.163, 23.676], [8.171, 10.294, 22.203], [10.036, 1.176, 19.529], [3.26, 1.531, 19.433], [8.238, 2.608, 17.061], [9.924, 1.205, 21.722], [4.673, 1.163, 23.675], [2.919, 3.932, 21.918], [7.682, 0.76, 17.306], [5.824, 8.049, 16.672], [4.673, 10.293, 22.204], [4.64, 5.252, 20.146], [1.17, 3.603, 23.736], [0.969, 10.316, 20.119], [6.518, 9.374, 18.685], [6.422, 6.456, 21.726], [2.921, 7.709, 23.308], [0.93, 7.862, 16.863], [2.921, 2.456, 23.303], [4.514, 6.314, 16.764], [9.922, 2.459, 23.304], [1.391, 2.284, 19.683], [1.095, 9.17, 18.424], [1.167, 8.856, 23.73], [1.172, 5.044, 22.21], [9.852, 6.382, 19.604], [5.566, 8.149, 12.825], [2.924, 1.209, 21.716], [4.123, 7.779, 18.909], [2.883, 6.369, 19.658], [4.667, 3.603, 23.732], [5.293, 8.794, 14.781], [4.61, 9.485, 17.918], [9.925, 3.928, 21.917], [8.164, 1.166, 23.673], [0.978, 5.337, 15.541], [1.178, 6.416, 23.68], [1.17, 10.296, 22.203], [4.103, 7.022, 14.738], [2.926, 6.459, 21.723], [2.92, 9.184, 21.921], [9.921, 6.455, 21.726], [8.173, 6.415, 23.681], [10.046, 2.533, 17.924], [6.284, 4.118, 19.288], [6.42, 1.206, 21.717], [4.673, 8.853, 23.729], [6.422, 7.707, 23.308], [10.349, 5.586, 17.825], [5.052, 0.936, 17.522], [9.922, 7.711, 23.305], [2.881, 5.661, 17.791], [1.128, 7.573, 19.632], [6.42, 2.458, 23.301], [8.174, 5.045, 22.208], [4.672, 6.413, 23.685], [3.074, 2.42, 15.058], [2.626, 10.444, 18.044], [2.6, 4.355, 14.316], [3.981, 4.968, 12.534], [2.114, 9.783, 12.248], [6.377, 3.447, 17.329], [4.397, 4.61, 15.752], [8.097, 9.105, 16.986], [8.71, 3.425, 15.368], [6.551, 7.318, 19.575], [9.546, 4.993, 14.294], [5.082, 2.534, 19.699], [3.993, 0.316, 10.74], [3.734, 9.211, 16.12], [8.024, 5.338, 20.038], [7.748, 8.515, 12.643], [2.545, 0.409, 15.636], [1.31, 3.85, 18.155], [7.762, 2.634, 19.283], [10.033, 10.223, 17.956], [3.649, 7.136, 12.621], [4.615, 10.477, 19.993]]}, "structure_after_r2SCAN": {"cell_angstrom": [10.5, 10.5, 29.0], "elements": "O Si O Si O O O O O O Si O Si O O O O Si O Si O O O Si O O Si O O O O Si Si Si O O Si O Si O O O O O O O Si Si Si O Si O Si Si O Si O O O O Si O Si Si O O O O O O Si O O Hf O O O O O O O Hf O O Hf O O Hf Hf Hf Hf O O O O O Hf O O O O O Hf O Hf Hf Hf O Hf O Hf Hf O O O Hf O Hf Hf O O O O Hf O O O O O O Hf O O Hf O O Hf O O Hf Hf O O O Dy O O O O Dy O Dy Gd O O O O Dy Dy Gd O O Dy O", "tags": "10001100010110110101101110011001111100011100111000100111100001000000010011211212221112221112221121211221212112211211211221221222211222112112221111111111111111111111", "positions_angstrom": [[0.911, 2.889, 10.564], [8.499, 0.38, 6.487], [6.005, 5.307, 8.079], [9.253, 5.872, 7.022], [6.212, 0.335, 12.236], [7.181, 3.581, 9.634], [2.183, 1.842, 8.268], [8.112, 10.235, 7.93], [0.698, 2.908, 6.348], [5.964, 9.346, 9.768], [9.8, 2.844, 7.195], [8.521, 5.57, 10.45], [0.989, 1.792, 9.37], [5.594, 0.103, 7.461], [0.002, 1.203, 12.362], [10.12, 9.077, 12.52], [1.512, 9.627, 7.937], [5.587, 0.155, 10.724], [10.091, 1.973, 8.531], [9.027, 7.022, 9.918], [4.676, 4.032, 10.167], [7.318, 10.379, 5.475], [6.458, 1.122, 9.725], [5.019, 3.933, 11.787], [5.954, 1.947, 14.667], [7.854, 5.862, 6.19], [1.434, 7.113, 6.173], [0.844, 10.43, 14.511], [2.755, 8.603, 9.936], [1.994, 0.681, 5.907], [9.397, 4.352, 7.561], [0.014, 7.456, 12.194], [0.619, 10.308, 12.953], [0.057, 2.784, 11.965], [9.144, 6.798, 12.797], [4.331, 0.062, 13.952], [5.011, 2.874, 6.272], [5.503, 6.865, 5.972], [4.252, 7.87, 5.98], [8.13, 8.189, 10.494], [1.41, 6.962, 12.805], [1.301, 0.391, 10.108], [9.069, 6.907, 8.286], [4.816, 9.271, 5.264], [0.035, 7.227, 10.564], [6.588, 4.404, 11.985], [7.865, 4.214, 10.94], [2.5, 8.381, 8.328], [2.096, 2.129, 6.663], [8.59, 2.023, 6.465], [2.531, 10.06, 10.717], [5.71, 4.23, 5.691], [5.738, 3.947, 8.956], [0.192, 6.447, 16.341], [9.012, 3.352, 11.738], [5.305, 1.24, 13.385], [0.709, 3.72, 13.098], [1.685, 7.072, 7.792], [0.053, 6.23, 6.054], [9.991, 10.393, 6.181], [1.025, 9.971, 6.406], [4.77, 2.434, 12.357], [6.66, 10.376, 8.643], [6.28, 5.552, 6.478], [3.852, 8.416, 7.447], [5.303, 1.534, 5.39], [3.381, 3.003, 6.238], [5.571, 2.79, 7.817], [1.128, 8.597, 5.578], [8.637, 7.638, 18.675], [5.718, 0.02, 5.838], [2.946, 6.941, 5.487], [8.256, 0.073, 19.961], [4.769, 2.621, 16.219], [6.395, 9.092, 21.734], [7.188, 9.149, 14.679], [5.984, 5.73, 17.933], [6.392, 3.845, 21.735], [3.052, 2.481, 17.458], [8.145, 3.519, 23.546], [8.144, 8.771, 23.547], [4.642, 4.96, 22.029], [1.168, 5.01, 19.895], [9.316, 6.781, 15.583], [6.516, 0.823, 19.202], [9.893, 9.094, 21.731], [1.151, 1.077, 23.494], [8.143, 10.208, 22.021], [9.996, 1.05, 19.362], [3.214, 1.425, 19.282], [8.183, 2.52, 16.923], [9.896, 1.119, 21.54], [4.645, 1.077, 23.493], [2.891, 3.846, 21.736], [7.657, 0.676, 17.177], [5.753, 7.969, 16.535], [4.645, 10.207, 22.022], [4.61, 5.177, 19.981], [1.142, 3.517, 23.554], [0.943, 10.22, 19.959], [6.486, 9.285, 18.54], [6.394, 6.37, 21.544], [2.893, 7.623, 23.125], [1.025, 7.767, 16.73], [2.893, 2.37, 23.121], [4.492, 6.25, 16.679], [9.894, 2.373, 23.122], [1.363, 2.176, 19.509], [1.089, 9.07, 18.287], [1.139, 8.77, 23.548], [1.144, 4.958, 22.028], [9.824, 6.298, 19.45], [5.486, 8.12, 12.726], [2.896, 1.123, 21.534], [4.05, 7.654, 18.67], [2.834, 6.263, 19.494], [4.639, 3.517, 23.549], [5.213, 8.749, 14.678], [4.583, 9.405, 17.778], [9.897, 3.842, 21.735], [8.136, 1.08, 23.491], [0.956, 5.263, 15.438], [1.15, 6.33, 23.498], [1.142, 10.21, 22.02], [4.023, 6.964, 14.645], [2.898, 6.373, 21.541], [2.892, 9.098, 21.739], [9.893, 6.369, 21.544], [8.145, 6.329, 23.499], [9.967, 2.414, 17.801], [6.246, 4.037, 19.158], [6.392, 1.12, 21.535], [4.645, 8.767, 23.547], [6.394, 7.621, 23.126], [10.307, 5.538, 17.674], [5.043, 0.842, 17.371], [9.894, 7.625, 23.123], [2.88, 5.489, 17.664], [1.096, 7.475, 19.474], [6.392, 2.372, 23.119], [8.146, 4.959, 22.026], [4.644, 6.327, 23.503], [3.155, 2.387, 14.839], [2.619, 10.335, 17.946], [2.617, 4.342, 14.264], [3.962, 4.938, 12.495], [2.06, 9.808, 12.244], [6.346, 3.37, 17.21], [4.422, 4.55, 15.669], [8.07, 9.047, 16.866], [8.703, 3.389, 15.277], [6.549, 7.234, 19.426], [9.511, 4.972, 14.166], [5.004, 2.464, 19.498], [3.967, 0.301, 10.726], [3.693, 9.207, 15.979], [8.007, 5.248, 19.873], [7.668, 8.546, 12.572], [2.53, 0.463, 15.628], [1.247, 3.741, 17.963], [7.689, 2.549, 19.139], [10.028, 10.105, 17.8], [3.58, 7.084, 12.554], [4.584, 10.388, 19.83]]}, "notes_on_the_results": {"known_limit": "Where our DFT code holds a lanthanide's 4f shell in the core, it uses pslibrary's PAW files with an added f projector. That projector was set by agreement with VASP, so a repeat in VASP isn't wholly independent. "}, "run_times": ["melt and quench of 2 cells with the learned potential PET-MAD, 64 runs (164 atoms): 3,601 to 6,739 s each on 4 vCPUs (AMD EPYC).", "r²SCAN relaxation in VASP, 128 runs (164 atoms): 1,107 to 6,938 s each on 16 vCPUs (AMD EPYC, Intel Xeon).", "HSE06 single point in VASP, 4 runs (164 atoms): 1,391 to 2,169 s each on 16 vCPUs (AMD EPYC, Intel Xeon)."]}